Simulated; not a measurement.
{"formula": "Ba6Ge5N2", "space_group": "Pmmn", "property": "surface energy and work function", "of": {"face": "(0 1 1)", "termination": "half a plane of Ba, with Ge at 0.35 Å beneath it as cut"}, "method": {"name": "r²SCAN on a slab", "program": "dft", "known_error": "In our r²SCAN tests, work functions were 0.2 eV too low on average and up to 0.7 (37 faces of 16 crystals), and five elements' mean surface energies within 21% of measurement; compounds' are untested."}, "notes": ["The surface stress is rough: in our test on one face of a metal, it went from 0.8 to 1.9 N/m with the mesh and the thickness.", "The cut leaves half of one plane on each side, and a face that ends in a whole plane can have very different values.", "The slab is bare and stoichiometric. A learned potential (PET-OMat) chose its cut and starting positions, from which r²SCAN relaxed it. A reconstruction may have been missed, and no other thickness was tried."], "values": {"surface_energy_J_per_m2": 0.73, "work_function_eV": 2.71, "tensile_surface_stress_averaged_over_directions_N_per_m": 0.3, "outer_atoms_move_out_from_slab_middle_A": {"Ba": -0.01}}, "structure": {"origin_choice": 2, "cell": {"a": 4.184, "b": 18.941, "c": 9.666}, "sites": [["Ba", "2a", 0.25, 0.25, 0.2453], ["Ba", "2b", 0.25, 0.75, 0.1556], ["Ba", "4e", 0.25, 0.0669, 0.8872], ["Ba", "4e", 0.25, 0.6105, 0.4645], ["Ge", "2a", 0.25, 0.25, 0.5907], ["Ge", "4e", 0.25, 0.0575, 0.2597], ["Ge", "4e", 0.25, 0.6175, 0.8464], ["N", "4e", 0.25, 0.17, 0.7082]], "relaxed_in": "r²SCAN", "starting_structure": "a calculated one from the Materials Project", "slab": {"atoms": 52, "thickness_A": 17.2, "surface_cell": {"a": 4.18, "b": 21.27, "gamma": 90.0}}}, "ground_state": {"method": "r²SCAN", "program": "dft", "energy_above_hull_meV_per_atom": 0, "magnetic_order": "none"}, "notes_on_the_results": {"notes": ["The cut breaks 20.2 Ba–Ge (3.39 to 3.69 Å) bonds per nm², besides 2.2 Ba–Ge (3.90 Å) contacts, for the two new faces together.", "Another cut of this face gives 0.66 J/m², as the mean of its two sides.", "Another cut of this face gives 0.71 J/m², as the mean of its two sides."]}, "run_times": {"this_property": ["The learned potential PET-OMat, first guess at the structure, which DFT may not use (26 atoms): 10 s on 4 vCPUs (AMD EPYC).", "The learned potential PET-OMat, screening and relaxations of candidate slabs, 3 runs (at most 112 atoms): from 43 s (1 face) to 6.0 min (13 faces) on 16 vCPUs, summing to 9.0 min.", "r²SCAN relaxation in a fixed cell, 6 runs (cell with vacuum): from 43 s (26 atoms, 36 k-points, 6 steps) to 3.3 min (52 atoms, 18 k-points, 7 steps) on 16 vCPUs (AMD EPYC), summing to 11 min.", "r²SCAN single point, 9 runs: from 34 s (26 atoms, 78 k-points, cell with vacuum) to 2.5 min (52 atoms, 39 k-points, cell with vacuum) on 16 vCPUs (AMD EPYC), summing to 11 min.", "Together these used 8.3 vCPU-hours.", "These runs were for 6 cuts of its faces together."]}}